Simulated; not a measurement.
{"formula": "NiPdGaAl", "space_group": "P4mm", "property": "electric field gradients and quadrupole couplings", "method": {"name": "r²SCAN", "program": "our DFT code", "known_error": "In our tests on 74 crystals, 83 quadrupole couplings of various elements lay typically 10% from the measured ones, and within 25% four times in five, though small ones can be far off."}, "notes": ["The gradients are for atoms at rest. Vzz is the tensor's principal value of largest size. A coupling is the size of eQVzz/h, for the isotope's tabulated quadrupole moment Q (Stone, IAEA, INDC(NDS)-0833, 2021).", "The gradient at Pd is what is left of large parts that cancel. In our repeats of gradients over 0.3 × 10²¹ V/m² that passed our other checks, our DFT code's and VASP's sizes differed by over a quarter at 3 of 36 sites of Pd and 12 of 55 of Pt.", "The gradient at Ni is less sure than the known error says. In our repeats of gradients over 0.3 × 10²¹ V/m² that passed our other checks, our DFT code's and VASP's sizes differed by over a quarter at 17 of 48 sites of Ni and 12 of 44 of Ir, against 4% of all others."], "caution": "Some of these results are doubtful; see the notes after them.", "structure": {"cell": {"a": 2.945, "c": 6.029}, "sites": [["Ni", "1a", 0, 0, 0], ["Pd", "1a", 0, 0, 0.4948], ["Ga", "1b", 0.5, 0.5, 0.7732], ["Al", "1b", 0.5, 0.5, 0.2305]], "relaxed_in": "r²SCAN", "starting_structure": "a calculated one from the Alexandria database"}, "values": {"sites": {"Ni": {"Vzz_1e21_V_per_m2": -0.06, "asymmetry": 0.0, "isotope": "61Ni", "quadrupole_coupling_size_MHz": 0.241, "highest_NQR_line_MHz": 0.12}, "Pd": {"Vzz_1e21_V_per_m2": 0.87, "asymmetry": 0.0, "isotope": "105Pd", "quadrupole_coupling_size_MHz": 13.9, "highest_NQR_line_MHz": 4.17}, "Ga": {"Vzz_1e21_V_per_m2": -1.05, "asymmetry": 0.0, "isotope": "69Ga", "quadrupole_coupling_size_MHz": 4.36, "highest_NQR_line_MHz": 2.18}, "Al": {"Vzz_1e21_V_per_m2": 0.32, "asymmetry": 0.0, "Vzz_axis": "along c (towards a neighbouring Ga)", "isotope": "27Al", "quadrupole_coupling_size_MHz": 1.13, "highest_NQR_line_MHz": 0.34}}}, "ground_state": {"method": "r²SCAN", "program": "our DFT code", "energy_above_hull_meV_per_atom": 50, "magnetic_order": "none"}, "notes_on_the_results": {"notes": ["By Löwdin's projections, Al's p orbital along the axis of Vzz holds 0.76 electrons, and the two across it 0.79 each on average. These counts move charge from anions to cations, so they compare only between sites with like neighbours, and to about 0.03 electron. In our tests an imbalance of under 0.2 electron followed the gradient poorly.", "At Ni, Pd and Ga, a coarser mesh of k-points may change the gradient by up to a quarter, or by 0.04 × 10²¹ V/m² where it is small."]}, "run_times": {"this_property": ["Our DFT code, r²SCAN single point with electric field gradients (4 atoms, 18,772 k-points): 22 s on 16 vCPUs (AMD EPYC).", "Our DFT code, r²SCAN single point with electric field gradients (4 atoms, 7,200 k-points): 34 s on 4 vCPUs (AMD EPYC).", "Our DFT code, r²SCAN single point (4 atoms, 3,872 k-points): 36 s on 4 vCPUs (AMD EPYC).", "Together these used 11 vCPU-minutes."]}}